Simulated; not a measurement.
{"formula": "Cs2NiP2S6", "space_group": "P2_1/c", "property": "infrared spectrum", "method": {"name": "r²SCAN+rVV10, from the harmonic vibrations at Γ and the Born charges, with those charges from Berry phases, and with the electronic permittivity in HSE06", "program": "dft", "known_error": "In our tests of r²SCAN on 200 measured infrared and Raman lines of 41 crystals, half of the frequencies were within 1.6% and nine in ten within 7%, soft ones worst, but no intensity was compared with a measurement; none of those tests was on a magnet."}, "notes": ["In our tests HSE06's electronic permittivity was 5% below the measured one in MnO, and 7 to 25% below PBEsol+U's in four oxides.", "By symmetry, the optical modes are 15Ag + 15Bg, seen in Raman spectra alone; and 17Au + 16Bu, seen in infrared spectra alone.", "Only a few kinds of bond are examined in naming a mode's motion, so it may also stretch others.", "The lines are at their harmonic, transverse frequencies. Stability away from Γ wasn't calculated. Intensities are areas, averaged over directions and for a mole of the formula as it's written. A relative one has the largest as 100, and is null where symmetry forbids the line. Brackets give the direction of the field that is absorbed. Only the main shares of the kinetic energy are given.", "The remaining notes are on the crystal's structure and ground state.", "Without a U, the gap in r²SCAN+rVV10 of a compound with moments on an open d shell can be several times too narrow.", "r²SCAN+rVV10 can choose the wrong magnetic order, or give one to a crystal that really has none."], "structure": {"cell": {"a": 5.913, "b": 12.642, "c": 9.361, "beta": 125.67}, "sites": [["Cs", "4e", 0.2935, 0.1722, 0.5298], ["Ni", "2a", 0, 0, 0], ["P", "4e", 0.3306, 0.539, 0.3783], ["S", "4e", 0.0196, 0.0689, 0.7619], ["S", "4e", 0.2068, 0.658, 0.4628], ["S", "4e", 0.4827, 0.0757, 0.2386]], "relaxed_in": "r²SCAN+rVV10", "starting_structure": "a measured one from the Crystallography Open Database"}, "values": {"infrared_active_lines": 33, "strongest_line_cm-1": 612, "its_intensity_km_per_mol": 1196, "total_intensity_km_per_mol": 2650, "highest_polar_longitudinal_frequency_cm-1": 653, "lines": [{"frequency_cm-1": 33, "symmetry": "Au (∥ b)", "relative_intensity": 0, "raman_active": false, "kinetic_energy": "Cs 41%, S 34%"}, {"frequency_cm-1": 41, "symmetry": "Au (∥ b)", "relative_intensity": 0, "raman_active": false, "kinetic_energy": "S 49%, Cs 17%, Ni 17%"}, {"frequency_cm-1": 41, "symmetry": "Ag", "relative_intensity": null, "raman_active": true, "kinetic_energy": "Cs 97%"}, {"frequency_cm-1": 46, "symmetry": "Au (∥ b)", "relative_intensity": 0, "raman_active": false, "kinetic_energy": "Cs 78%"}, {"frequency_cm-1": 46, "symmetry": "Bg", "relative_intensity": null, "raman_active": true, "kinetic_energy": "Cs 97%"}, {"frequency_cm-1": 50, "symmetry": "Ag", "relative_intensity": null, "raman_active": true, "kinetic_energy": "Cs 89%"}, {"frequency_cm-1": 52, "symmetry": "Bg", "relative_intensity": null, "raman_active": true, "kinetic_energy": "Cs 88%"}, {"frequency_cm-1": 53, "symmetry": "Ag", "relative_intensity": null, "raman_active": true, "kinetic_energy": "Cs 85%"}, {"frequency_cm-1": 56, "symmetry": "Bu (⊥ b)", "relative_intensity": 1, "raman_active": false, "kinetic_energy": "Cs 78%"}, {"frequency_cm-1": 65, "symmetry": "Bu (⊥ b)", "relative_intensity": 1, "raman_active": false, "kinetic_energy": "Cs 39%, S 32%, Ni 21%"}, {"frequency_cm-1": 68, "symmetry": "Bu (⊥ b)", "relative_intensity": 3, "raman_active": false, "kinetic_energy": "Cs 60%, S 23%"}, {"frequency_cm-1": 68, "symmetry": "Bg", "relative_intensity": null, "raman_active": true, "kinetic_energy": "S 52%, Cs 43%"}, {"frequency_cm-1": 70, "symmetry": "Au (∥ b)", "relative_intensity": 0, "raman_active": false, "kinetic_energy": "Cs 61%, S 24%"}, {"frequency_cm-1": 74, "symmetry": "Bu (⊥ b)", "relative_intensity": 2, "raman_active": false, "kinetic_energy": "S 38%, Cs 28%, Ni 23%"}, {"frequency_cm-1": 77, "symmetry": "Bg", "relative_intensity": null, "raman_active": true, "kinetic_energy": "Cs 65%, S 32%"}, {"frequency_cm-1": 79, "symmetry": "Au (∥ b)", "relative_intensity": 5, "raman_active": false, "kinetic_energy": "Cs 52%, S 25%, Ni 16%"}, {"frequency_cm-1": 81, "symmetry": "Ag", "relative_intensity": null, "raman_active": true, "kinetic_energy": "S 71%, Cs 22%"}, {"frequency_cm-1": 109, "symmetry": "Au (∥ b)", "relative_intensity": 0, "raman_active": false, "kinetic_energy": "Ni 69%, S 20%"}, {"frequency_cm-1": 109, "symmetry": "Ag", "relative_intensity": null, "raman_active": true, "kinetic_energy": "S 94%"}, {"frequency_cm-1": 110, "symmetry": "Bu (⊥ b)", "relative_intensity": 10, "raman_active": false, "kinetic_energy": "Ni 66%, S 21%"}, {"frequency_cm-1": 111, "symmetry": "Bg", "relative_intensity": null, "raman_active": true, "kinetic_energy": "S 91%"}, {"frequency_cm-1": 137, "symmetry": "Bu (⊥ b)", "relative_intensity": 0, "raman_active": false, "kinetic_energy": "S 82%"}, {"frequency_cm-1": 138, "symmetry": "Au (∥ b)", "relative_intensity": 0, "raman_active": false, "kinetic_energy": "S 75%"}, {"frequency_cm-1": 140, "symmetry": "Bg", "relative_intensity": null, "raman_active": true, "kinetic_energy": "S 98%"}, {"frequency_cm-1": 141, "symmetry": "Ag", "relative_intensity": null, "raman_active": true, "kinetic_energy": "S 96%"}, {"frequency_cm-1": 144, "symmetry": "Bu (⊥ b)", "relative_intensity": 0, "raman_active": false, "kinetic_energy": "S 69%, Ni 27%"}, {"frequency_cm-1": 144, "symmetry": "Au (∥ b)", "relative_intensity": 0, "raman_active": false, "kinetic_energy": "S 71%, Ni 26%"}, {"frequency_cm-1": 172, "symmetry": "Au (∥ b)", "relative_intensity": 0, "raman_active": false, "kinetic_energy": "S 75%, Ni 19%"}, {"frequency_cm-1": 173, "symmetry": "Bu (⊥ b)", "relative_intensity": 2, "raman_active": false, "kinetic_energy": "S 76%, Ni 17%"}, {"frequency_cm-1": 177, "symmetry": "Au (∥ b)", "relative_intensity": 0, "raman_active": false, "kinetic_energy": "S 82%"}, {"frequency_cm-1": 178, "symmetry": "Bu (⊥ b)", "relative_intensity": 1, "raman_active": false, "kinetic_energy": "S 79%"}, {"frequency_cm-1": 186, "symmetry": "Bg", "relative_intensity": null, "raman_active": true, "kinetic_energy": "S 95%"}, {"frequency_cm-1": 186, "symmetry": "Ag", "relative_intensity": null, "raman_active": true, "kinetic_energy": "S 94%"}, {"frequency_cm-1": 187, "symmetry": "Ag", "relative_intensity": null, "raman_active": true, "kinetic_energy": "S 95%"}, {"frequency_cm-1": 189, "symmetry": "Bg", "relative_intensity": null, "raman_active": true, "kinetic_energy": "S 95%"}, {"frequency_cm-1": 218, "symmetry": "Bu (⊥ b)", "relative_intensity": 10, "raman_active": false, "kinetic_energy": "Ni 63%, S 28%"}, {"frequency_cm-1": 218, "symmetry": "Au (∥ b)", "relative_intensity": 0, "raman_active": false, "kinetic_energy": "Ni 61%, S 30%"}, {"frequency_cm-1": 219, "symmetry": "Ag", "relative_intensity": null, "raman_active": true, "kinetic_energy": "S 90%"}, {"frequency_cm-1": 219, "symmetry": "Bg", "relative_intensity": null, "raman_active": true, "kinetic_energy": "S 90%"}, {"frequency_cm-1": 223, "symmetry": "Au (∥ b)", "relative_intensity": 0, "raman_active": false, "kinetic_energy": "S 75%, Ni 19%"}, {"frequency_cm-1": 224, "symmetry": "Bu (⊥ b)", "relative_intensity": 1, "raman_active": false, "kinetic_energy": "S 77%, Ni 18%"}, {"frequency_cm-1": 243, "symmetry": "Bu (⊥ b)", "relative_intensity": 11, "raman_active": false, "kinetic_energy": "S 86%"}, {"frequency_cm-1": 244, "symmetry": "Au (∥ b)", "relative_intensity": 0, "raman_active": false, "kinetic_energy": "S 85%"}, {"frequency_cm-1": 245, "symmetry": "Ag", "relative_intensity": null, "raman_active": true, "kinetic_energy": "S 76%, P 24%"}, {"frequency_cm-1": 247, "symmetry": "Bg", "relative_intensity": null, "raman_active": true, "kinetic_energy": "S 76%, P 24%"}, {"frequency_cm-1": 271, "symmetry": "Au (∥ b)", "relative_intensity": 0, "raman_active": false, "kinetic_energy": "S 49%, P 45%"}, {"frequency_cm-1": 272, "symmetry": "Bu (⊥ b)", "relative_intensity": 6, "raman_active": false, "kinetic_energy": "S 50%, P 44%"}, {"frequency_cm-1": 275, "symmetry": "Bg", "relative_intensity": null, "raman_active": true, "kinetic_energy": "S 80%, P 20%"}, {"frequency_cm-1": 275, "symmetry": "Ag", "relative_intensity": null, "raman_active": true, "kinetic_energy": "S 79%, P 21%"}, {"frequency_cm-1": 396, "symmetry": "Bg", "relative_intensity": null, "raman_active": true, "kinetic_energy": "S 79%, P 21%"}, {"frequency_cm-1": 397, "symmetry": "Ag", "relative_intensity": null, "raman_active": true, "kinetic_energy": "S 79%, P 21%"}, {"frequency_cm-1": 455, "symmetry": "Au (∥ b)", "relative_intensity": 2, "raman_active": false, "kinetic_energy": "S 80%, P 20%", "motion": "stretches P–S"}, {"frequency_cm-1": 455, "symmetry": "Bu (⊥ b)", "relative_intensity": 8, "raman_active": false, "kinetic_energy": "S 79%, P 20%", "motion": "stretches P–S"}, {"frequency_cm-1": 565, "symmetry": "Ag", "relative_intensity": null, "raman_active": true, "kinetic_energy": "P 62%, S 38%", "motion": "stretches P–S"}, {"frequency_cm-1": 568, "symmetry": "Bg", "relative_intensity": null, "raman_active": true, "kinetic_energy": "P 74%, S 26%"}, {"frequency_cm-1": 569, "symmetry": "Ag", "relative_intensity": null, "raman_active": true, "kinetic_energy": "P 76%, S 24%"}, {"frequency_cm-1": 573, "symmetry": "Bg", "relative_intensity": null, "raman_active": true, "kinetic_energy": "P 63%, S 37%", "motion": "stretches P–S"}, {"frequency_cm-1": 590, "symmetry": "Au (∥ b)", "relative_intensity": 26, "raman_active": false, "kinetic_energy": "P 58%, S 41%", "motion": "stretches P–S"}, {"frequency_cm-1": 598, "symmetry": "Ag", "relative_intensity": null, "raman_active": true, "kinetic_energy": "P 63%, S 37%", "motion": "stretches P–S"}, {"frequency_cm-1": 599, "symmetry": "Bu (⊥ b)", "relative_intensity": 27, "raman_active": false, "kinetic_energy": "P 58%, S 41%", "motion": "stretches P–S"}, {"frequency_cm-1": 600, "symmetry": "Bg", "relative_intensity": null, "raman_active": true, "kinetic_energy": "P 64%, S 36%", "motion": "stretches P–S"}, {"frequency_cm-1": 612, "symmetry": "Bu (⊥ b)", "relative_intensity": 100, "raman_active": false, "kinetic_energy": "P 61%, S 39%", "motion": "stretches P–S"}, {"frequency_cm-1": 618, "symmetry": "Au (∥ b)", "relative_intensity": 0, "raman_active": false, "kinetic_energy": "P 62%, S 38%", "motion": "stretches P–S"}]}, "ground_state": {"method": "r²SCAN+rVV10", "program": "dft", "energy_above_hull_meV_per_atom": 0, "magnetic_order": "antiferromagnetic"}, "notes_on_the_results": {"notes": ["The Born charges, as means over directions and each element's atoms, are 1.44 for Cs, 1.18 for Ni, 2.10 for P and −1.38 for S. A line's dipole needn't follow from the mean Born charges, since their principal values run from 0.52 to 1.98 for Ni, from 0.74 to 3.95 for P and from −2.52 to −0.66 for S."]}, "run_times": {"this_property": ["r²SCAN+rVV10 finite-difference Γ-point phonons with their ground state (44 atoms, 16 k-points, spin-polarised): 15 min on 16 vCPUs (AMD EPYC).", "r²SCAN+rVV10 single point with Berry-phase polarisation, 34 runs (44 atoms, 3×3×3 k-mesh, spin-polarised): 25 s to 2.1 min each on 16 vCPUs (AMD EPYC), summing to 53 min.", "HSE06 single point (44 atoms, 4 k-points, spin-polarised): 46 s on 16 vCPUs (AMD EPYC).", "HSE06 DFPT permittivity and Born charges with their ground state (44 atoms, 4 k-points, further k-points of its own for the field's response, spin-polarised): 7.2 min on 32 vCPUs (AMD EPYC).", "Together these used 22 vCPU-hours."]}}